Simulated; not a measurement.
{"formula": "Mg2TaMoO6", "space_group": "P2_1/m", "property": "orbital make-up of the electronic states", "method": {"name": "r²SCAN+U (U = 2.7 eV on Mo), with Löwdin's projections of the states", "program": "our DFT code", "known_error": "In our tests on eleven compounds of Cr to Ni, VASP's U, which acts on other orbitals than our DFT code's, gave the d states 1 to 9 points more of the valence edge, in one made the lowest empty state another band's, and moved the d states' centre up by up to 0.4 eV and the anion's p down by up to 0.6 in the five where those were compared, while another choice of orbitals often changes a share by 10 to 60% of itself."}, "notes": ["Our DFT code projects the states on free atoms' orbitals, made orthogonal by Löwdin's method, and our own script averages over energy, so counts and shares are approximate.", "A shell's centre is the mean energy of the middle 80% of its filled states, over all its element's atoms, and its marks are the means around their 10% and 90% points. Its count includes its share of the bonds, so a formally empty shell has one too.", "What a shell has below the lowest energy that is counted, as in the 2s bands of N, O and F, is left out, so its count can be short.", "Energies are from the valence-band top, and states are counted down to −12 eV. A shell may have gaps between its marks, so its centre is a mean and needn't be a level. Weight in a distant band can pull a mark far out, and the centre too.", "The U lowers the filled states of the shell that it acts on and raises the empty ones, so these figures depend on its size.", "The shares of the highest filled and the lowest empty state are means over any states that are degenerate with them. Those within 0.3 eV can differ, since a flatter band nearby can outweigh that state.", "The rest of the states lies in shells that aren't named, such as most elements' outer s, or in no orbital, as between the atoms. Most metals' empty p shells aren't projected on, so their neighbours' counts and shares take in part of that weight.", "These states are calculated without spin–orbit coupling, which would split Ta 5d.", "The remaining notes are on the crystal's structure and ground state.", "In r²SCAN+U, our DFT code puts Mo₂O₃, of which our lists have no measured sample, 0.2 eV per Mo below a mixture of Mo and MoO₂, with the metal at its fitted energy. VASP, whose U acts on other orbitals, puts it 0.1 eV above. So the energy of a reaction in which trivalent Mo changes its valence is unsure by a few tenths of an eV per Mo, which can bear on the energy above the hull.", "The gap in r²SCAN+U may be too narrow, but a U on Mo or W can also open a gap in a crystal that is really a metal.", "r²SCAN+U can choose the wrong magnetic order, or give one to a crystal that really has none."], "structure": {"cell": {"a": 5.289, "b": 7.646, "c": 5.395, "beta": 91.21}, "sites": [["Mg", "2e", 0.0102, 0.25, 0.4658], ["Mg", "2e", 0.497, 0.25, 0.9533], ["Ta", "2a", 0, 0, 0], ["Mo", "2d", 0.5, 0, 0.5], ["O", "2e", 0.1278, 0.25, 0.0746], ["O", "2e", 0.3666, 0.25, 0.5942], ["O", "4f", 0.1559, 0.5681, 0.3162], ["O", "4f", 0.3143, 0.5671, 0.8354]], "relaxed_in": "r²SCAN+U (U = 2.7 eV on Mo)", "starting_structure": "a calculated one from the Alexandria database"}, "values": {"filled_shells": {"Ta 5d": {"electrons_per_atom": 2.4, "centre_eV": -5.56, "lower_mark_eV": -6.8, "upper_mark_eV": -2.8}, "Mo 4d": {"electrons_per_atom": 4.1, "centre_eV": -2.68, "lower_mark_eV": -6.2, "upper_mark_eV": -0.1}, "O 2p": {"electrons_per_atom": 5.1, "centre_eV": -4.01, "lower_mark_eV": -6.2, "upper_mark_eV": -2.2}}, "shares_within_0.3_eV_of_the_valence_band_top_percent": {"Mo 4d": 58, "O 2p": 36, "Ta 5d": 3, "the rest": 3}, "shares_within_0.3_eV_of_the_conduction_band_bottom_percent": {"Ta 5d": 70, "O 2p": 17, "Mo 4d": 10, "the rest": 3}, "shares_of_the_highest_filled_state_percent": {"Mo 4d": 56, "O 2p": 39, "Ta 5d": 2, "the rest": 3}, "shares_of_the_lowest_empty_state_percent": {"Ta 5d": 70, "Mo 4d": 15, "O 2p": 12, "the rest": 3}}, "ground_state": {"method": "r²SCAN+U", "program": "our DFT code", "energy_above_hull_meV_per_atom": 86, "magnetic_order": "antiferromagnetic"}, "run_times": {"this_property": ["Our DFT code, r²SCAN+U single point with density of states (40 atoms, 60 k-points, 528-point k-mesh for the density of states, spin-polarised): 3.7 min on 16 vCPUs (Intel Xeon)."]}}